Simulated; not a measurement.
{"formula": "Lu2S3", "space_group": "Pnma", "property": "refractive index and optical absorption", "method": {"name": "r²SCAN by independent particles, moved to HSE06's gap, without excitons, local fields, phonons or spin–orbit coupling", "program": "dft", "known_error": "In our tests on 54 crystals with direct gaps over 1.2 eV, it missed the refractive index measured below the gap by 3% on average, while Abbe numbers were about a quarter too high, and absorption near the edge was often only half the measured."}, "notes": ["The onsets share the error of HSE06's gap. In our tests on 150 semiconductors to which it gave 1 to 4 eV, HSE06 missed the measured gap by 0.3 eV on average, and was up to about 1 eV too narrow in ionic ones.", "The remaining notes are on the crystal's structure and ground state.", "A real form can lie above another if it is made at high pressure or temperature. DFT can also misrank two forms, as r²SCAN puts rutile above anatase, and hcp Co above bcc."], "caution": "Some of these results are doubtful; see the notes after them.", "values": {"refractive_index_at_long_wavelengths": 2.69, "electronic_permittivity": 7.25, "refractive_index_at_589_nm": 2.96, "refractive_index_at_589_nm_by_polarisation": {"along a": 2.94, "along b": 2.91, "along c": 3.03}, "birefringence_at_long_wavelengths": 0.065, "birefringence_at_589_nm": 0.122, "abbe_number": null, "onset_of_direct_absorption_at_1_per_μm_eV": 2.13, "onset_above_band_gap_eV": 0.65, "onset_of_direct_absorption_at_10_per_μm_eV": 2.95, "direct_absorption_at_589_nm_per_μm": 0.87, "efficiency_of_an_ideal_solar_cell_0.5_μm_thick_by_direct_absorption_percent": 13.7}, "structure": {"cell": {"a": 10.401, "b": 3.768, "c": 10.366}, "sites": [["Lu", "4c", 0.0111, 0.25, 0.187], ["Lu", "4c", 0.1916, 0.25, 0.5038], ["S", "4c", 0.118, 0.25, 0.9441], ["S", "4c", 0.2743, 0.25, 0.1923], ["S", "4c", 0.4537, 0.25, 0.8728]], "relaxed_in": "r²SCAN", "starting_structure": "a calculated one from the Materials Project"}, "ground_state": {"method": "r²SCAN", "program": "dft", "energy_above_hull_meV_per_atom": 56, "magnetic_order": "none"}, "notes_on_the_results": {"notes": ["Every transition is moved up by 0.47 eV, which makes the least direct gap 1.48 eV, as in HSE06. That is also its band gap.", "The transition across r²SCAN's least direct gap, at Γ, is forbidden or nearly so: its Kane energy 2|p|²/m is under 0.01 eV. The first transition at that point whose mean Kane energy is 1 eV or more lies 1.22 eV higher.", "Direct absorption that is under 1 per μm, but can still matter in a thick piece, begins at the least direct gap of 1.48 eV.", "Some polarisation reaches 1 per μm at 2.09 eV, and at 2.19 eV all of them do, a spread of 0.10 eV. By axis, it is first reached at 2.14 eV along a, 2.19 eV along b and 2.09 eV along c.", "Up to 8 eV, the mean ε₂, smoothed by 0.1 eV, has a peak of 12 at 6.5 eV.", "Light of 589 nm lies above the direct gap, so the index there is the real part of a complex one, which we haven't tested and which can change fast with the wavelength. The mean index rises by 0.1973 from 656 to 486 nm, for an Abbe number of 9.9, which doesn't count, since the crystal absorbs at or near those wavelengths.", "Sunlight (AM1.5G) offers 29.8 mA/cm² above the band gap of 1.48 eV, of which a film 500 nm thick on a mirror, with no reflection at its front, absorbs 12.9. With only the radiative loss of a perfect absorber with that gap, a film's efficiency would be 13.7%.", "The remaining notes are on the crystal's structure and ground state.", "The crystal lies 56 meV per atom above another structure of this formula, one built by analogy with a form of Sc₂S₃, in space group Fddd.", "At its size, the gap in r²SCAN is typically 20 to 40% too narrow, by our tests, and can be under half the real one."]}, "run_times": {"this_property": ["HSE06 single point with band energies (20 atoms, 63 k-points, bands at 3 k-points): 46 s on 32 vCPUs (AMD EPYC).", "r²SCAN single point with independent-particle optics (20 atoms, 40 k-points, 20-point k-mesh for the optics, 254 bands, k·p interpolation between the k-points): 1.8 min on 4 vCPUs (AMD EPYC).", "r²SCAN single point with independent-particle optics (20 atoms, 40 k-points, 1 k-point for the optics, 69 empty bands): 30 s on 4 vCPUs (AMD EPYC).", "Together these used 34 vCPU-minutes."]}}